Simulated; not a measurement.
{"formula": "LaP5", "space_group": "P2_1/m", "property": "Seebeck coefficient against doping and temperature", "of": {"carriers": "electrons"}, "method": {"name": "Boltzmann equation at a constant relaxation time, on HSE06's bands with spin–orbit coupling, as our own script fitted them to its levels and r²SCAN's", "program": "The DFT code and BoltzTraP2 26.3.1", "known_error": "In our tests on 16 doped crystals with gaps under 1 eV in r²SCAN, it missed 66 measured coefficients by 20 μV/K in the median, and nine in ten by under 70. Our checks add no k-points between the lines that a note describes, so a value can occasionally be off by several times what they show, above all where many bands cross near an edge, as in a supercell."}, "notes": ["The undoped values hang on the gap, and the coefficient above all on the assumption that electrons and holes have the same relaxation time. At 300 K they hold only for a perfect crystal, since a real one's defects can outnumber so few carriers.", "Each mass is that of one parabolic band with as many electrons and the same conductivity or Seebeck coefficient. Those are of the electrons alone, and count the undoped crystal's own among them.", "The values without an axis are for grains of all orientations side by side. In so low a symmetry the axes are the conductivity's principal ones, which are found anew at each doping and temperature.", "While one sign of carrier conducts, the coefficient depends on how the relaxation time changes with energy, and not on its length. The second set of values has scattering in proportion to the density of states, which in doped crystals missed measurements by more, nearly always falling short, and sometimes had the wrong sign.", "The highest power factor is sought among the dopings of 10¹⁷ to 10²¹ per cm³ that give the coefficient the carriers' own sign, and leave the Fermi level within 0.5 eV of the gap.", "Doping only moves the Fermi level in the static crystal's bands, which is crude at 10²¹ per cm³. Phonon drag and polarons are left out, and whether the crystal can be so doped or so heated isn't calculated."], "caution": "The crystal's structure or ground state is in some doubt; see the notes after the results.", "structure": {"cell": {"a": 5.575, "b": 9.707, "c": 10.023, "beta": 104.26}, "sites": [["La", "2e", 0.1183, 0.25, 0.473], ["La", "2e", 0.1465, 0.25, 0.9951], ["P", "2e", 0.5623, 0.25, 0.344], ["P", "2e", 0.588, 0.25, 0.8557], ["P", "4f", 0.0848, 0.5337, 0.842], ["P", "4f", 0.1293, 0.5409, 0.361], ["P", "4f", 0.444, 0.5846, 0.8089], ["P", "4f", 0.4719, 0.5933, 0.3095]], "relaxed_in": "r²SCAN", "starting_structure": "a calculated one from the Materials Project"}, "values": {"net_doping_per_cm3": [1e+18, 1e+19, 1e+20, 1e+21], "seebeck_coefficient_microvolt_per_K": {"300 K": [-501, -304, -120, -29], "600 K": [-533, -385, -195, -60], "900 K": [-133, -373, -244, -88]}, "seebeck_coefficient_with_scattering_by_density_of_states_microvolt_per_K": {"300 K": [-476, -279, -88, -2], "600 K": [-496, -340, -146, -23], "900 K": [-166, -332, -187, -43]}, "seebeck_coefficient_by_axis_microvolt_per_K": {"best conducting": {"300 K": [-493, -296, -113, -33], "600 K": [-542, -375, -186, -65], "900 K": [-177, -383, -238, -92]}, "second": {"300 K": [-509, -311, -123, -35], "600 K": [-534, -383, -223, -72], "900 K": [29, -351, -272, -100]}, "third": {"300 K": [-517, -320, -139, -2], "600 K": [-511, -413, -188, -21], "900 K": [-310, -375, -226, -47]}}, "conductivity_over_relaxation_time_1e18_per_ohm_m_s": {"300 K": [0.041, 0.42, 4.4, 37], "600 K": [0.046, 0.43, 4.3, 36], "900 K": [0.22, 0.47, 4.1, 34]}, "conductivity_over_relaxation_time_by_axis_1e18_per_ohm_m_s": {"best conducting": {"300 K": [0.074, 0.74, 7.4, 56], "600 K": [0.075, 0.71, 6.9, 54], "900 K": [0.32, 0.73, 6.4, 52]}, "second": {"300 K": [0.027, 0.28, 3.1, 37], "600 K": [0.032, 0.29, 3.1, 36], "900 K": [0.22, 0.37, 3.3, 34]}, "third": {"300 K": [0.023, 0.23, 2.7, 18], "600 K": [0.031, 0.28, 3.0, 17], "900 K": [0.12, 0.31, 2.7, 16]}}, "undoped_seebeck_coefficient_microvolt_per_K": {"300 K": null, "600 K": -55, "900 K": -57}, "undoped_seebeck_coefficient_with_scattering_by_density_of_states_microvolt_per_K": {"300 K": null, "600 K": -103, "900 K": -104}, "undoped_seebeck_coefficient_by_axis_microvolt_per_K": {"best conducting": {"300 K": null, "600 K": -105, "900 K": -96}, "second": {"300 K": 478, "600 K": 202, "900 K": 111}, "third": {"300 K": -534, "600 K": -372, "900 K": -293}}, "undoped_conductivity_over_relaxation_time_1e18_per_ohm_m_s": {"300 K": 1.6e-05, "600 K": 0.016, "900 K": 0.22}, "undoped_conductivity_over_relaxation_time_by_axis_1e18_per_ohm_m_s": {"best conducting": {"300 K": 2.3e-05, "600 K": 0.024, "900 K": 0.31}, "second": {"300 K": 1.4e-05, "600 K": 0.016, "900 K": 0.23}, "third": {"300 K": 9.9e-06, "600 K": 0.0094, "900 K": 0.11}}, "undoped_carriers_of_each_sign_per_cm3": {"300 K": 190000000000000.0, "600 K": 2.1e+17, "900 K": 2.9e+18}, "fermi_level_above_the_conduction_band_bottom_eV": {"300 K": [-0.09, -0.03, 0.07, 0.32], "600 K": [-0.22, -0.1, 0.04, 0.31], "900 K": [-0.29, -0.2, -0.01, 0.3]}, "conductivity_mass_in_electron_masses": {"300 K": [0.68, 0.68, 0.64, 0.76], "600 K": [0.66, 0.66, 0.65, 0.79], "900 K": [0.68, 0.68, 0.69, 0.83]}, "seebeck_mass_in_electron_masses": {"300 K": [1.1, 1.0, 0.98, 0.96], "600 K": [1.0, 1.0, 0.99, 1.0], "900 K": [1.0, 1.0, 1.0, 1.0]}, "highest_power_factor_over_relaxation_time_1e10_W_per_m_K2_s": {"300 K": 6.4, "600 K": 18, "900 K": 31}, "doping_at_that_power_factor_per_cm3": {"300 K": 8e+19, "600 K": 3e+20, "900 K": 4e+20}, "seebeck_coefficient_at_that_power_factor_microvolt_per_K": {"300 K": -134, "600 K": -128, "900 K": -145}, "gap_of_these_bands_eV": 0.61}, "ground_state": {"method": "r²SCAN", "program": "dft", "energy_above_hull_meV_per_atom": 0, "magnetic_order": "none"}, "notes_on_the_results": {"notes": ["The bands are r²SCAN's, corrected by a fit to HSE06's own levels at 36 k-points. Near the edges the fit misses a point that is left out of it by about 6 meV, on average.", "The bands have a gap of 0.61 eV, against a gap of 0.31 eV in r²SCAN with spin–orbit coupling. HSE06 was made self-consistent on a thin k-mesh, which can widen a narrow gap by about 0.05 eV. HSE06 places f bands only roughly, so these results would be unreliable if the narrow f bands of La lay near a band edge, which this calculation doesn't tell.", "Within 0.3 eV of their bottom, the conduction bands have minima at the zone-boundary point k = (0.5, 0, 0) (one valley) and at Γ (one valley, 0.07 eV higher). Here k is in the reciprocal axes of the conventional cell. Valleys with a barrier of under 15 meV between them count as one. Where two bands cross, the interpolation can make the crossing look like a valley.", "The sums count the calculated bands' states within 1.2 eV of the band edges, with BoltzTraP2's limit on the Fermi function's argument (fd._FD_XMAX) set to 60. For the second set, our script finds the mean squared velocity at each energy in bins of 0.005 meV, on up to eight randomly shifted k-meshes.", "BoltzTraP2 interpolated the bands from 836 k-points that symmetry leaves distinct, and misses further points near the edges by about 1 meV. The crystal's lattice planes lie up to 9.7 Å apart, so each k-point near a band edge was put on a line of 12 across the zone, at right angles to those planes. As a check, the sums were repeated with lines of half as many, and with a Fourier series that is smoother from one line to the next, each time with other random shifts. That changes the given tables of Seebeck coefficients and conductivities by 5% or less, with a coefficient's size taken as at least 86 μV/K and at most 500. Any that it changes by over 5%, or doesn't give, is null, as is an axis's coefficient wherever its conductivity is. So is any mass or power factor that rests on one, or itself changes by over 10%, or whose best doping isn't settled.", "The undoped crystal's own electrons and holes change the coefficient by 10 μV/K or more up to 10¹⁸ per cm³ at 600 K and up to 10¹⁹ at 900 K, and the second set's often at heavier doping and lower temperature too. Those values hang on the gap, and on giving electrons and holes the same relaxation time.", "The remaining notes are on the crystal's structure and ground state.", "In r²SCAN, a gap as narrow as this crystal's is often half the real one, or less."]}, "run_times": {"this_property": ["r²SCAN+SOC single point with band energies, 15 runs (24 atoms, 45 k-points): from 26 s (bands at 4 k-points) to 7.5 min (bands at 82 k-points) on 16 vCPUs, summing to 47 min.", "Gaussian-process model of a hybrid's correction to the bands, 3 runs: 1 s each on 4 vCPUs (AMD EPYC), summing to 3 s.", "HSE06+SOC single point with band energies, 3 runs (24 atoms, 12 k-points, light settings): from 2.4 min (bands at 9 k-points) to 3.3 min (bands at 12 k-points) on 32 vCPUs (AMD EPYC), summing to 8.5 min.", "BoltzTraP2, band interpolation and Boltzmann transport, 3 runs (24 atoms, 9 bands): from 6 s (836 irreducible k-points) to 7 s (728 irreducible k-points) on 4 vCPUs (AMD EPYC), summing to 20 s.", "BoltzTraP2, band interpolation and search for valleys (24 atoms, 9 bands, 354 irreducible k-points): 3 s on 4 vCPUs (AMD EPYC).", "Together these used 17 vCPU-hours."]}}